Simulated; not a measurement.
{"series": "Loss of nPr from Al(nPr)Z2 as a radical, in the gas", "what_changes": "the ligand Z, which stays", "about": "These values are gathered from the members' own records, and the series may have further members that aren't given here. A pair of members is compared in the methods that have both. The methods disagree on it if two put it in opposite orders, each by more than any stated margin, and it's otherwise too close to tell if one is within that margin. Signs are counted likewise. A percentage is null where the mean size is within the margin. Agreement between methods doesn't show that they're right.", "quantities": [{"quantity": "the reaction's enthalpy at 298 K, in kJ/mol", "methods_and_checks": ["Single points, in Gaussian bases, on PBE0-D3(BJ) structures, with shared vibrational and spin–orbit terms. CCSD(T) is in a triple-zeta basis, with MP2's correction to quadruple zeta. A member may never have been made. The check that follows covers only the members that are marked as within it. On 36 measured main-group bond enthalpies (nearly all to H, halogens or alkyls, and none of them to Ga or In), ωB97M-V is off by a mean of 10 kJ/mol (3.1%), and passes the marks that were set beforehand."], "members": [{"member": "AlH2(nPr) (Z = H)", "ωB97M-V": 331.9, "PBE0-D3(BJ)": 307.5, "r²SCAN-D4": 294.3, "ωB97M(2)": 329.2, "CCSD(T)": 322.5}, {"member": "AlMe2(nPr) (Z = Me)", "ωB97M-V": 335.1, "PBE0-D3(BJ)": 308.7, "r²SCAN-D4": 296.1, "ωB97M(2)": 331.7, "CCSD(T)": 326.1}, {"member": "Al(nPr)3 (Z = nPr, propyl)", "ωB97M-V": 339.1, "PBE0-D3(BJ)": 310.2, "r²SCAN-D4": 297.7, "ωB97M(2)": 333.7, "CCSD(T)": 327.7}, {"member": "Al(nPr)Cl2 (Z = Cl)", "ωB97M-V": 339.9, "PBE0-D3(BJ)": 316.3, "r²SCAN-D4": 301.6, "ωB97M(2)": 335.8, "CCSD(T)": 331.8}], "agreement": {"margin": 4.0, "all methods": {"on_each_member's_sign": {"agree": 4, "disagree": 0}, "on_each_pair's_order": {"agree": 2, "disagree": 0, "too_close_to_tell": 4}}, "PBE0-D3(BJ) against ωB97M-V": {"on_each_member's_sign": {"agree": 4, "disagree": 0}, "on_each_pair's_order": {"agree": 2, "disagree": 0, "too_close_to_tell": 4}, "mean_difference": -25.8, "mean_absolute_difference_as_percent_of_the_mean_size": 7.7, "mean_absolute_difference_in_changes_between_members_as_percent_of_their_mean_size": 63.9}, "r²SCAN-D4 against ωB97M-V": {"on_each_member's_sign": {"agree": 4, "disagree": 0}, "on_each_pair's_order": {"agree": 2, "disagree": 0, "too_close_to_tell": 4}, "mean_difference": -39.1, "mean_absolute_difference_as_percent_of_the_mean_size": 11.6, "mean_absolute_difference_in_changes_between_members_as_percent_of_their_mean_size": 43.2}, "ωB97M(2) against ωB97M-V": {"on_each_member's_sign": {"agree": 4, "disagree": 0}, "on_each_pair's_order": {"agree": 3, "disagree": 0, "too_close_to_tell": 3}, "mean_difference": -3.9, "mean_absolute_difference_as_percent_of_the_mean_size": 1.2, "mean_absolute_difference_in_changes_between_members_as_percent_of_their_mean_size": 31.4}, "CCSD(T) against ωB97M-V": {"on_each_member's_sign": {"agree": 4, "disagree": 0}, "on_each_pair's_order": {"agree": 3, "disagree": 0, "too_close_to_tell": 3}, "mean_difference": -9.47, "mean_absolute_difference_as_percent_of_the_mean_size": 2.8, "mean_absolute_difference_in_changes_between_members_as_percent_of_their_mean_size": 36.8}}}, {"quantity": "the length of the bond that breaks, in Å", "methods_and_checks": ["Relaxed in PBE0-D3(BJ), in the DFT code. On 33 measured gas-phase bond lengths, PBE0-D3(BJ) is off by a mean of 0.009 Å (0.5%), and passes the marks that were set beforehand."], "members": [{"member": "AlH2(nPr) (Z = H)", "PBE0-D3(BJ)": 1.959}, {"member": "AlMe2(nPr) (Z = Me)", "PBE0-D3(BJ)": 1.968}, {"member": "Al(nPr)3 (Z = nPr, propyl)", "PBE0-D3(BJ)": 1.972}, {"member": "Al(nPr)Cl2 (Z = Cl)", "PBE0-D3(BJ)": 1.94}]}]}